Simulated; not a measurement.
{"material": "amorphous Sc₀.₉Si₀.₁O₁.₅₅ on 4H-SiC", "family": "amorphous insulators on GaN and silicon carbide", "design": {"channel": "4H-SiC", "host": "Sc", "guest": "Si", "share": 0.1, "nitrogen": 0}, "what": "one periodic stack of amorphous Sc₀.₉Si₀.₁O₁.₅₅ and 4H-SiC(0001), with two interfaces", "formula": "Sc36C120H24O74Si124", "method": "Quenched from the melt with the learned potential PET-MAD, and partly relaxed in r²SCAN with the channel's inner planes held. The barriers use this stack's line-up, HSE06 edges for the channel, and dielectric-dependent PBE0 edges for the vibrating glass. The channel is two mirrored halves, whose backs are capped with hydrogen and face each other across a gap.", "check_against_measurements": {"summary": "Barriers for holes were compared with 18 photoemission values from three groups, mostly of simple oxides on GaN. A change of insulator within one group's values was 0.63 eV off, against 1.03 eV for predicting no change, but among the metal oxides alone it was hardly better than predicting no change. Barriers for electrons failed the same check (1.6 eV off, no better than no change), and oxynitrides, the interface's own dipole and the other properties are unchecked.", "properties": {"barrier for holes": {"bar": "missed, with an error in a change of 0.63 eV, where 0.5 was allowed and predicting no change gives 1.03", "least_change_taken_as_resolved": "0.65 eV"}}, "failed": {"barrier for electrons": "an error in a change of 1.63 eV, against a bar of 0.50 and 1.60 for predicting no change"}}, "known_limit": "Against 12 measured cases on GaN and SiC, ten of this method's conduction edges were within about 0.8 eV, as often high as low. MgO's was about 3 eV too low, and that of an oxide of Al and Ti 1.5 eV too high. So a change in the barrier for electrons between insulators was no better than predicting none.", "caveats": ["By our own rule, a cell is partly crystallised if its cations' strongest Bragg peak is over half a perfect crystal's. Glassy ones have 0.15 to 0.4 of it, and some lie between.", "The hybrid's gaps of these glasses can miss those of real films by about 2 eV either way. Silica's is 9.9 eV against a measured 8.9 (Afanas'ev and Stesmans, 2000), and MgO's barriers on GaN are 2.3 eV for holes and 0.1 for electrons, against a measured 1.2 and 2.8 (Supardan and colleagues, 2019)."], "quench_ps": 13.8, "partly_crystallised": false, "strongest_bragg_peak_of_the_cations": 0.311, "barriers_ev": {"electrons": 1.481, "holes": 1.549}, "r2scan_gap_at_one_k_point_ev": 2.627, "largest_force_left_ev_angstrom": 0.075, "structure_from_learned_potential": {"lattice_angstrom": [[9.228, 5.328, 0.0], [-9.228, 5.328, 0.0], [0.0, 0.0, 46.056]], "sites_fractional": [["Si", 0.002, 0.5023, 0.595], ["Si", 0.1689, 0.8399, 0.5964], ["Si", 0.9995, 0.0059, 0.5943], ["Si", 0.1673, 0.3362, 0.5948], ["Si", 0.3358, 0.6691, 0.5984], ["Si", 0.3388, 0.1705, 0.5958], ["Si", 0.4999, 0.4993, 0.5953], ["Si", 0.6664, 0.8336, 0.5947], ["Si", 0.5017, 0.0007, 0.5953], ["Si", 0.6675, 0.3356, 0.5935], ["Si", 0.8304, 0.6662, 0.5951], ["Si", 0.835, 0.1711, 0.5954], ["C", 0.1699, 0.6716, 0.5834], ["C", 0.3348, 0.0014, 0.5818], ["C", 0.1695, 0.1696, 0.5818], ["C", 0.3342, 0.5036, 0.5824], ["C", 0.499, 0.8329, 0.5822], ["C", 0.5015, 0.3357, 0.5806], ["C", 0.6657, 0.6669, 0.5811], ["C", 0.8319, 0.0026, 0.5811], ["C", 0.6672, 0.1676, 0.5814], ["C", 0.8358, 0.5028, 0.5812], ["C", 0.0002, 0.8359, 0.5827], ["C", 0.0012, 0.3359, 0.581], ["Si", 0.1678, 0.6679, 0.5412], ["Si", 0.3334, 1.0, 0.5406], ["Si", 0.1674, 0.1673, 0.5406], ["Si", 0.3335, 0.5012, 0.5409], ["Si", 0.4992, 0.8327, 0.5408], ["Si", 0.4999, 0.3337, 0.5401], ["Si", 0.6663, 0.6664, 0.5404], ["Si", 0.8328, 0.0005, 0.5403], ["Si", 0.6666, 0.1664, 0.5404], ["Si", 0.8337, 0.5006, 0.5403], ["Si", 0.0002, 0.8337, 0.5408], ["Si", 0.0, 0.3336, 0.5403], ["C", 0.1667, 0.5, 0.5268], ["C", 0.3333, 0.8333, 0.5268], ["C", 0.1667, 1.0, 0.5268], ["C", 0.3333, 0.3333, 0.5268], ["C", 0.5, 0.6667, 0.5268], ["C", 0.5, 0.1667, 0.5268], ["C", 0.6667, 0.5, 0.5268], ["C", 0.8333, 0.8333, 0.5268], ["C", 0.6667, 1.0, 0.5268], ["C", 0.8333, 0.3333, 0.5268], ["C", 0.0, 0.6667, 0.5268], ["C", 0.0, 0.1667, 0.5268], ["Si", 0.1667, 0.5, 0.4857], ["Si", 0.3333, 0.8333, 0.4857], ["Si", 0.1667, 1.0, 0.4857], ["Si", 0.3333, 0.3333, 0.4857], ["Si", 0.5, 0.6667, 0.4857], ["Si", 0.5, 0.1667, 0.4857], ["Si", 0.6667, 0.5, 0.4857], ["Si", 0.8333, 0.8333, 0.4857], ["Si", 0.6667, 1.0, 0.4857], ["Si", 0.8333, 0.3333, 0.4857], ["Si", 0.0, 0.6667, 0.4857], ["Si", 0.0, 0.1667, 0.4857], ["C", 0.1667, 0.6667, 0.472], ["C", 0.3333, 0.0, 0.472], ["C", 0.1667, 0.1667, 0.472], ["C", 0.3333, 0.5, 0.472], ["C", 0.5, 0.8333, 0.472], ["C", 0.5, 0.3333, 0.472], ["C", 0.6667, 0.6667, 0.472], ["C", 0.8333, 0.0, 0.472], ["C", 0.6667, 0.1667, 0.472], ["C", 0.8333, 0.5, 0.472], ["C", 0.0, 0.8333, 0.472], ["C", 0.0, 0.3333, 0.472], ["Si", 0.1667, 0.6667, 0.431], ["Si", 0.3333, 0.0, 0.431], ["Si", 0.1667, 0.1667, 0.431], ["Si", 0.3333, 0.5, 0.431], ["Si", 0.5, 0.8333, 0.431], ["Si", 0.5, 0.3333, 0.431], ["Si", 0.6667, 0.6667, 0.431], ["Si", 0.8333, 0.0, 0.431], ["Si", 0.6667, 0.1667, 0.431], ["Si", 0.8333, 0.5, 0.431], ["Si", 0.0, 0.8333, 0.431], ["Si", 0.0, 0.3333, 0.431], ["C", 1.0, 0.5, 0.4175], ["C", 0.1667, 0.8333, 0.4175], ["C", 0.0, 0.0, 0.4175], ["C", 0.1667, 0.3333, 0.4175], ["C", 0.3333, 0.6667, 0.4175], ["C", 0.3333, 0.1667, 0.4175], ["C", 0.5, 0.5, 0.4175], ["C", 0.6667, 0.8333, 0.4175], ["C", 0.5, 1.0, 0.4175], ["C", 0.6667, 0.3333, 0.4175], ["C", 0.8333, 0.6667, 0.4175], ["C", 0.8333, 0.1667, 0.4175], ["Si", 1.0, 0.5, 0.3763], ["Si", 0.1667, 0.8333, 0.3763], ["Si", 0.0, 0.0, 0.3763], ["Si", 0.1667, 0.3333, 0.3763], ["Si", 0.3333, 0.6667, 0.3763], ["Si", 0.3333, 0.1667, 0.3763], ["Si", 0.5, 0.5, 0.3763], ["Si", 0.6667, 0.8333, 0.3763], ["Si", 0.5, 1.0, 0.3763], ["Si", 0.6667, 0.3333, 0.3763], ["Si", 0.8333, 0.6667, 0.3763], ["Si", 0.8333, 0.1667, 0.3763], ["C", 0.1667, 0.6667, 0.3626], ["C", 0.3333, 0.0, 0.3626], ["C", 0.1667, 0.1667, 0.3626], ["C", 0.3333, 0.5, 0.3626], ["C", 0.5, 0.8333, 0.3626], ["C", 0.5, 0.3333, 0.3626], ["C", 0.6667, 0.6667, 0.3626], ["C", 0.8333, 0.0, 0.3626], ["C", 0.6667, 0.1667, 0.3626], ["C", 0.8333, 0.5, 0.3626], ["C", 0.0, 0.8333, 0.3626], ["C", 0.0, 0.3333, 0.3626], ["H", 0.1667, 0.6667, 0.3394], ["H", 0.3333, 0.0, 0.3394], ["H", 0.1667, 0.1667, 0.3394], ["H", 0.3333, 0.5, 0.3394], ["H", 0.5, 0.8333, 0.3394], ["H", 0.5, 0.3333, 0.3394], ["H", 0.6667, 0.6667, 0.3394], ["H", 0.8333, 0.0, 0.3394], ["H", 0.6667, 0.1667, 0.3394], ["H", 0.8333, 0.5, 0.3394], ["H", 0.0, 0.8333, 0.3394], ["H", 0.0, 0.3333, 0.3394], ["Si", 0.0012, 0.5003, 0.9995], ["Si", 0.1676, 0.8366, 0.9985], ["Si", 0.9985, 0.9999, 0.9991], ["Si", 0.1656, 0.3342, 0.0029], ["Si", 0.3325, 0.6699, 0.0018], ["Si", 0.3327, 0.1679, 1.0], ["Si", 0.496, 0.5024, 0.9998], ["Si", 0.665, 0.8336, 0.9986], ["Si", 0.4968, 0.0018, 0.9997], ["Si", 0.6677, 0.3347, 0.0004], ["Si", 0.8306, 0.6665, 0.0], ["Si", 0.8327, 0.1669, 1.0], ["C", 0.1649, 0.6684, 0.0133], ["C", 0.3322, 0.0016, 0.014], ["C", 0.1648, 0.1663, 0.0135], ["C", 0.3327, 0.5016, 0.0149], ["C", 0.5002, 0.8364, 0.0131], ["C", 0.5003, 0.337, 0.0126], ["C", 0.6637, 0.6665, 0.0132], ["C", 0.8321, 0.9999, 0.0128], ["C", 0.6659, 0.167, 0.0134], ["C", 0.8345, 0.5013, 0.0134], ["C", 0.9986, 0.8336, 0.0126], ["C", 0.9984, 0.3334, 0.014], ["Si", 0.1661, 0.6672, 0.0545], ["Si", 0.3331, 0.0, 0.0546], ["Si", 0.166, 0.1658, 0.0548], ["Si", 0.3338, 0.5004, 0.0555], ["Si", 0.5003, 0.8343, 0.0545], ["Si", 0.5002, 0.3343, 0.0544], ["Si", 0.6659, 0.6665, 0.0545], ["Si", 0.8331, 0.9997, 0.0543], ["Si", 0.6664, 0.1665, 0.0546], ["Si", 0.8338, 0.5004, 0.0546], ["Si", 0.9999, 0.8335, 0.0542], ["Si", 0.9994, 0.3334, 0.055], ["C", 0.1667, 0.5, 0.0682], ["C", 0.3333, 0.8333, 0.0682], ["C", 0.1667, 1.0, 0.0682], ["C", 0.3333, 0.3333, 0.0682], ["C", 0.5, 0.6667, 0.0682], ["C", 0.5, 0.1667, 0.0682], ["C", 0.6667, 0.5, 0.0682], ["C", 0.8333, 0.8333, 0.0682], ["C", 0.6667, 1.0, 0.0682], ["C", 0.8333, 0.3333, 0.0682], ["C", 0.0, 0.6667, 0.0682], ["C", 0.0, 0.1667, 0.0682], ["Si", 0.1667, 0.5, 0.1093], ["Si", 0.3333, 0.8333, 0.1093], ["Si", 0.1667, 1.0, 0.1093], ["Si", 0.3333, 0.3333, 0.1093], ["Si", 0.5, 0.6667, 0.1093], ["Si", 0.5, 0.1667, 0.1093], ["Si", 0.6667, 0.5, 0.1093], ["Si", 0.8333, 0.8333, 0.1093], ["Si", 0.6667, 1.0, 0.1093], ["Si", 0.8333, 0.3333, 0.1093], ["Si", 0.0, 0.6667, 0.1093], ["Si", 0.0, 0.1667, 0.1093], ["C", 0.1667, 0.6667, 0.123], ["C", 0.3333, 0.0, 0.123], ["C", 0.1667, 0.1667, 0.123], ["C", 0.3333, 0.5, 0.123], ["C", 0.5, 0.8333, 0.123], ["C", 0.5, 0.3333, 0.123], ["C", 0.6667, 0.6667, 0.123], ["C", 0.8333, 0.0, 0.123], ["C", 0.6667, 0.1667, 0.123], ["C", 0.8333, 0.5, 0.123], ["C", 0.0, 0.8333, 0.123], ["C", 0.0, 0.3333, 0.123], ["Si", 0.1667, 0.6667, 0.164], ["Si", 0.3333, 0.0, 0.164], ["Si", 0.1667, 0.1667, 0.164], ["Si", 0.3333, 0.5, 0.164], ["Si", 0.5, 0.8333, 0.164], ["Si", 0.5, 0.3333, 0.164], ["Si", 0.6667, 0.6667, 0.164], ["Si", 0.8333, 0.0, 0.164], ["Si", 0.6667, 0.1667, 0.164], ["Si", 0.8333, 0.5, 0.164], ["Si", 0.0, 0.8333, 0.164], ["Si", 0.0, 0.3333, 0.164], ["C", 1.0, 0.5, 0.1776], ["C", 0.1667, 0.8333, 0.1776], ["C", 0.0, 0.0, 0.1776], ["C", 0.1667, 0.3333, 0.1776], ["C", 0.3333, 0.6667, 0.1776], ["C", 0.3333, 0.1667, 0.1776], ["C", 0.5, 0.5, 0.1776], ["C", 0.6667, 0.8333, 0.1776], ["C", 0.5, 1.0, 0.1776], ["C", 0.6667, 0.3333, 0.1776], ["C", 0.8333, 0.6667, 0.1776], ["C", 0.8333, 0.1667, 0.1776], ["Si", 1.0, 0.5, 0.2187], ["Si", 0.1667, 0.8333, 0.2187], ["Si", 0.0, 0.0, 0.2187], ["Si", 0.1667, 0.3333, 0.2187], ["Si", 0.3333, 0.6667, 0.2187], ["Si", 0.3333, 0.1667, 0.2187], ["Si", 0.5, 0.5, 0.2187], ["Si", 0.6667, 0.8333, 0.2187], ["Si", 0.5, 1.0, 0.2187], ["Si", 0.6667, 0.3333, 0.2187], ["Si", 0.8333, 0.6667, 0.2187], ["Si", 0.8333, 0.1667, 0.2187], ["C", 0.1667, 0.6667, 0.2324], ["C", 0.3333, 0.0, 0.2324], ["C", 0.1667, 0.1667, 0.2324], ["C", 0.3333, 0.5, 0.2324], ["C", 0.5, 0.8333, 0.2324], ["C", 0.5, 0.3333, 0.2324], ["C", 0.6667, 0.6667, 0.2324], ["C", 0.8333, 0.0, 0.2324], ["C", 0.6667, 0.1667, 0.2324], ["C", 0.8333, 0.5, 0.2324], ["C", 0.0, 0.8333, 0.2324], ["C", 0.0, 0.3333, 0.2324], ["H", 0.1667, 0.6667, 0.2556], ["H", 0.3333, 0.0, 0.2556], ["H", 0.1667, 0.1667, 0.2556], ["H", 0.3333, 0.5, 0.2556], ["H", 0.5, 0.8333, 0.2556], ["H", 0.5, 0.3333, 0.2556], ["H", 0.6667, 0.6667, 0.2556], ["H", 0.8333, 0.0, 0.2556], ["H", 0.6667, 0.1667, 0.2556], ["H", 0.8333, 0.5, 0.2556], ["H", 0.0, 0.8333, 0.2556], ["H", 0.0, 0.3333, 0.2556], ["Sc", 0.5709, 0.2442, 0.7653], ["O", 0.8169, 0.663, 0.6306], ["O", 0.0035, 0.1467, 0.9154], ["O", 0.1726, 0.8493, 0.6333], ["O", 0.5899, 0.686, 0.8937], ["Sc", 0.6429, 0.7249, 0.7097], ["Sc", 0.8878, 0.2789, 0.7799], ["O", 0.1798, 0.8493, 0.9635], ["O", 0.5577, 0.3339, 0.8495], ["O", 0.7356, 0.2149, 0.744], ["O", 0.8359, 0.3304, 0.9182], ["O", 0.9387, 0.6183, 0.7442], ["Sc", 0.7955, 0.7517, 0.8743], ["O", 0.6571, 0.4136, 0.7388], ["O", 0.04, 0.922, 0.6763], ["Si", 0.0028, 0.0017, 0.9283], ["Sc", 0.1019, 0.3368, 0.7172], ["O", 0.8981, 0.1077, 0.7931], ["O", 0.0645, 0.4372, 0.8072], ["O", 0.7881, 0.6845, 0.6863], ["O", 0.8021, 0.6552, 0.7986], ["O", 0.3212, 0.0611, 0.6805], ["Si", 0.3141, 0.5062, 0.9525], ["Si", 0.1686, 0.4054, 0.8284], ["O", 0.5014, 0.1553, 0.9133], ["Sc", 0.0136, 0.1808, 0.6569], ["O", 0.4674, 0.7853, 0.7046], ["O", 0.9126, 0.2532, 0.6867], ["O", 0.1551, 0.0283, 0.914], ["O", 0.3383, 0.6702, 0.635], ["O", 0.5434, 0.6171, 0.7482], ["Sc", 0.8339, 0.4991, 0.9398], ["Sc", 0.3822, 0.241, 0.8219], ["Sc", 0.841, 0.3537, 0.6582], ["O", 0.9492, 0.5301, 0.6852], ["Sc", 0.2487, 0.1499, 0.7168], ["O", 0.9085, 0.9088, 0.8471], ["Sc", 0.1357, 0.6131, 0.7727], ["O", 0.8702, 0.8496, 0.9155], ["O", 0.8474, 0.1873, 0.631], ["Sc", 0.3838, 0.5474, 0.8839], ["O", 0.0759, 0.2703, 0.852], ["Sc", 0.8375, 0.4225, 0.7228], ["O", 0.7006, 0.5226, 0.9127], ["O", 0.745, 0.9187, 0.6826], ["Sc", 0.0242, 0.0904, 0.8231], ["O", 0.6639, 0.8219, 0.9636], ["O", 0.8471, 0.6273, 0.8523], ["Sc", 0.6558, 0.5092, 0.6617], ["Sc", 0.2288, 0.9499, 0.7723], ["Sc", 0.9105, 0.9788, 0.7595], ["O", 0.4951, 0.0126, 0.964], ["Sc", 0.6572, 0.1671, 0.9393], ["O", 0.8235, 0.7858, 0.7374], ["Sc", 0.17, 0.1864, 0.8818], ["O", 0.4012, 0.1086, 0.7364], ["O", 0.051, 0.9678, 0.7926], ["O", 0.677, 0.3351, 0.9644], ["O", 0.3567, 0.1706, 0.6305], ["O", 0.1773, 0.356, 0.9666], ["Sc", 0.466, 0.7643, 0.7502], ["O", 0.3168, 0.6, 0.7749], ["Sc", 0.3832, 0.941, 0.7119], ["Sc", 0.3765, 0.4496, 0.7713], ["Sc", 0.8418, 0.8389, 0.6548], ["O", 0.6676, 0.8318, 0.6303], ["Sc", 0.7254, 0.5956, 0.7596], ["O", 0.0036, 0.5009, 0.6306], ["Si", 0.182, 0.9209, 0.6654], ["O", 0.6715, 0.3375, 0.6291], ["O", 0.8365, 0.1738, 0.9641], ["O", 0.2076, 0.5069, 0.6872], ["Sc", 0.5122, 0.1657, 0.6568], ["O", 0.957, 0.1281, 0.7306], ["O", 0.9984, 0.4889, 0.9637], ["O", 0.5697, 0.0468, 0.6862], ["O", 0.1641, 0.3358, 0.6305], ["O", 0.4687, 0.5102, 0.9622], ["O", 0.1295, 0.764, 0.7979], ["O", 0.3326, 0.1708, 0.965], ["O", 0.254, 0.4923, 0.92], ["Sc", 0.9771, 0.7845, 0.8196], ["O", 0.9882, 0.0147, 0.6297], ["Sc", 0.6798, 0.6909, 0.9353], ["O", 0.5083, 0.0006, 0.6312], ["Sc", 0.3302, 0.4537, 0.6626], ["O", 0.1924, 0.8015, 0.6873], ["O", 0.0, 0.003, 0.9635], ["Sc", 0.5489, 0.3398, 0.8919], ["O", 0.0191, 0.4213, 0.7471], ["O", 0.3681, 0.3532, 0.8893], ["O", 0.4965, 0.4894, 0.6307], ["O", 0.3294, 0.6528, 0.9662], ["O", 0.3932, 0.1093, 0.7942], ["Sc", 0.9954, 0.3145, 0.936], ["Sc", 0.7146, 0.4655, 0.8214], ["O", 0.2103, 0.1113, 0.8472], ["Sc", 0.3148, 0.0217, 0.9393], ["O", 0.2907, 0.54, 0.8473], ["Sc", 0.7546, 0.0766, 0.715], ["O", 0.2469, 0.3307, 0.8085], ["O", 0.5323, 0.4083, 0.7916], ["O", 0.7464, 0.3317, 0.7967], ["O", 0.6654, 0.3403, 0.681], ["O", 0.5117, 0.5406, 0.6851], ["O", 0.3035, 0.8212, 0.7498], ["O", 0.8152, 0.6527, 0.9644], ["Sc", 0.5513, 0.8751, 0.6621], ["O", 0.6775, 0.9199, 0.7461], ["Sc", 0.9751, 0.7667, 0.7139], ["Sc", 0.143, 0.6162, 0.6647], ["O", 0.2582, 0.3121, 0.7408], ["O", 0.1876, 0.2503, 0.684], ["O", 0.1122, 0.9602, 0.7358]]}, "structure_after_r2scan": {"lattice_angstrom": [[9.228, 5.328, 0.0], [-9.228, 5.328, 0.0], [0.0, 0.0, 46.056]], "sites_fractional": [["Si", 0.0025, 0.4998, 0.5949], ["Si", 0.1686, 0.8372, 0.5959], ["Si", 0.999, 0.0015, 0.5944], ["Si", 0.1672, 0.3328, 0.5948], ["Si", 0.3359, 0.6682, 0.598], ["Si", 0.3402, 0.1689, 0.5964], ["Si", 0.5002, 0.4976, 0.5953], ["Si", 0.6669, 0.8311, 0.5943], ["Si", 0.5021, 0.998, 0.595], ["Si", 0.6677, 0.3327, 0.5936], ["Si", 0.8302, 0.6625, 0.5945], ["Si", 0.8351, 0.1681, 0.5948], ["C", 0.1694, 0.6695, 0.5832], ["C", 0.3352, 1.0, 0.582], ["C", 0.1698, 0.1665, 0.5822], ["C", 0.3338, 0.5013, 0.5826], ["C", 0.4999, 0.8312, 0.5819], ["C", 0.502, 0.3339, 0.5808], ["C", 0.6658, 0.6647, 0.5809], ["C", 0.8328, 0.0003, 0.581], ["C", 0.6674, 0.1654, 0.5813], ["C", 0.8358, 0.4995, 0.5812], ["C", 0.9998, 0.833, 0.5824], ["C", 0.0018, 0.3337, 0.581], ["Si", 0.1677, 0.6674, 0.5411], ["Si", 0.3336, 1.0, 0.5408], ["Si", 0.1676, 0.1666, 0.5408], ["Si", 0.3335, 0.5007, 0.541], ["Si", 0.4993, 0.8323, 0.5407], ["Si", 0.5001, 0.3333, 0.5403], ["Si", 0.6661, 0.6659, 0.5403], ["Si", 0.833, 0.0002, 0.5403], ["Si", 0.6667, 0.1661, 0.5403], ["Si", 0.8337, 0.4999, 0.5403], ["Si", 0.0, 0.8332, 0.5407], ["Si", 0.0002, 0.3333, 0.5403], ["C", 0.1667, 0.5, 0.5268], ["C", 0.3333, 0.8333, 0.5268], ["C", 0.1667, 1.0, 0.5268], ["C", 0.3333, 0.3333, 0.5268], ["C", 0.5, 0.6667, 0.5268], ["C", 0.5, 0.1667, 0.5268], ["C", 0.6667, 0.5, 0.5268], ["C", 0.8333, 0.8333, 0.5268], ["C", 0.6667, 1.0, 0.5268], ["C", 0.8333, 0.3333, 0.5268], ["C", 0.0, 0.6667, 0.5268], ["C", 0.0, 0.1667, 0.5268], ["Si", 0.1667, 0.5, 0.4857], ["Si", 0.3333, 0.8333, 0.4857], ["Si", 0.1667, 1.0, 0.4857], ["Si", 0.3333, 0.3333, 0.4857], ["Si", 0.5, 0.6667, 0.4857], ["Si", 0.5, 0.1667, 0.4857], ["Si", 0.6667, 0.5, 0.4857], ["Si", 0.8333, 0.8333, 0.4857], ["Si", 0.6667, 1.0, 0.4857], ["Si", 0.8333, 0.3333, 0.4857], ["Si", 0.0, 0.6667, 0.4857], ["Si", 0.0, 0.1667, 0.4857], ["C", 0.1667, 0.6667, 0.472], ["C", 0.3333, 0.0, 0.472], ["C", 0.1667, 0.1667, 0.472], ["C", 0.3333, 0.5, 0.472], ["C", 0.5, 0.8333, 0.472], ["C", 0.5, 0.3333, 0.472], ["C", 0.6667, 0.6667, 0.472], ["C", 0.8333, 0.0, 0.472], ["C", 0.6667, 0.1667, 0.472], ["C", 0.8333, 0.5, 0.472], ["C", 0.0, 0.8333, 0.472], ["C", 0.0, 0.3333, 0.472], ["Si", 0.1667, 0.6667, 0.431], ["Si", 0.3333, 0.0, 0.431], ["Si", 0.1667, 0.1667, 0.431], ["Si", 0.3333, 0.5, 0.431], ["Si", 0.5, 0.8333, 0.431], ["Si", 0.5, 0.3333, 0.431], ["Si", 0.6667, 0.6667, 0.431], ["Si", 0.8333, 0.0, 0.431], ["Si", 0.6667, 0.1667, 0.431], ["Si", 0.8333, 0.5, 0.431], ["Si", 0.0, 0.8333, 0.431], ["Si", 0.0, 0.3333, 0.431], ["C", 1.0, 0.5, 0.4175], ["C", 0.1667, 0.8333, 0.4175], ["C", 0.0, 0.0, 0.4175], ["C", 0.1667, 0.3333, 0.4175], ["C", 0.3333, 0.6667, 0.4175], ["C", 0.3333, 0.1667, 0.4175], ["C", 0.5, 0.5, 0.4175], ["C", 0.6667, 0.8333, 0.4175], ["C", 0.5, 1.0, 0.4175], ["C", 0.6667, 0.3333, 0.4175], ["C", 0.8333, 0.6667, 0.4175], ["C", 0.8333, 0.1667, 0.4175], ["Si", 1.0, 0.5, 0.3763], ["Si", 0.1667, 0.8333, 0.3763], ["Si", 0.0, 0.0, 0.3763], ["Si", 0.1667, 0.3333, 0.3763], ["Si", 0.3333, 0.6667, 0.3763], ["Si", 0.3333, 0.1667, 0.3763], ["Si", 0.5, 0.5, 0.3763], ["Si", 0.6667, 0.8333, 0.3763], ["Si", 0.5, 1.0, 0.3763], ["Si", 0.6667, 0.3333, 0.3763], ["Si", 0.8333, 0.6667, 0.3763], ["Si", 0.8333, 0.1667, 0.3763], ["C", 0.1667, 0.6667, 0.3626], ["C", 0.3333, 0.0, 0.3626], ["C", 0.1667, 0.1667, 0.3626], ["C", 0.3333, 0.5, 0.3626], ["C", 0.5, 0.8333, 0.3626], ["C", 0.5, 0.3333, 0.3626], ["C", 0.6667, 0.6667, 0.3626], ["C", 0.8333, 0.0, 0.3626], ["C", 0.6667, 0.1667, 0.3626], ["C", 0.8333, 0.5, 0.3626], ["C", 0.0, 0.8333, 0.3626], ["C", 0.0, 0.3333, 0.3626], ["H", 0.1667, 0.6667, 0.3394], ["H", 0.3333, 0.0, 0.3394], ["H", 0.1667, 0.1667, 0.3394], ["H", 0.3333, 0.5, 0.3394], ["H", 0.5, 0.8333, 0.3394], ["H", 0.5, 0.3333, 0.3394], ["H", 0.6667, 0.6667, 0.3394], ["H", 0.8333, 0.0, 0.3394], ["H", 0.6667, 0.1667, 0.3394], ["H", 0.8333, 0.5, 0.3394], ["H", 0.0, 0.8333, 0.3394], ["H", 0.0, 0.3333, 0.3394], ["Si", 0.0009, 0.4988, 0.9993], ["Si", 0.167, 0.8347, 0.9985], ["Si", 0.9978, 0.9979, 0.9991], ["Si", 0.1651, 0.3325, 0.0027], ["Si", 0.3315, 0.6679, 0.0014], ["Si", 0.3318, 0.1664, 0.9998], ["Si", 0.4955, 0.5006, 1.0], ["Si", 0.6645, 0.8319, 0.9984], ["Si", 0.496, 0.9998, 0.9998], ["Si", 0.6666, 0.3329, 0.0002], ["Si", 0.8296, 0.6643, 0.9998], ["Si", 0.832, 0.1646, 0.0], ["C", 0.1648, 0.6669, 0.0132], ["C", 0.3316, 0.0003, 0.014], ["C", 0.1641, 0.1649, 0.0134], ["C", 0.332, 0.5, 0.0148], ["C", 0.4994, 0.8343, 0.013], ["C", 0.4997, 0.3353, 0.0126], ["C", 0.6633, 0.6651, 0.0131], ["C", 0.8316, 0.9981, 0.0128], ["C", 0.6654, 0.1657, 0.0134], ["C", 0.8338, 0.4995, 0.0132], ["C", 0.9978, 0.8319, 0.0125], ["C", 0.998, 0.3318, 0.0139], ["Si", 0.166, 0.6669, 0.0544], ["Si", 0.3329, 0.9998, 0.0545], ["Si", 0.1658, 0.1656, 0.0546], ["Si", 0.3336, 0.5001, 0.0554], ["Si", 0.5001, 0.8338, 0.0543], ["Si", 0.5002, 0.334, 0.0543], ["Si", 0.6658, 0.6662, 0.0544], ["Si", 0.8328, 0.9993, 0.0542], ["Si", 0.6663, 0.1663, 0.0545], ["Si", 0.8337, 0.5, 0.0544], ["Si", 0.9997, 0.833, 0.054], ["Si", 0.9992, 0.333, 0.0549], ["C", 0.1667, 0.5, 0.0682], ["C", 0.3333, 0.8333, 0.0682], ["C", 0.1667, 1.0, 0.0682], ["C", 0.3333, 0.3333, 0.0682], ["C", 0.5, 0.6667, 0.0682], ["C", 0.5, 0.1667, 0.0682], ["C", 0.6667, 0.5, 0.0682], ["C", 0.8333, 0.8333, 0.0682], ["C", 0.6667, 1.0, 0.0682], ["C", 0.8333, 0.3333, 0.0682], ["C", 0.0, 0.6667, 0.0682], ["C", 0.0, 0.1667, 0.0682], ["Si", 0.1667, 0.5, 0.1093], ["Si", 0.3333, 0.8333, 0.1093], ["Si", 0.1667, 1.0, 0.1093], ["Si", 0.3333, 0.3333, 0.1093], ["Si", 0.5, 0.6667, 0.1093], ["Si", 0.5, 0.1667, 0.1093], ["Si", 0.6667, 0.5, 0.1093], ["Si", 0.8333, 0.8333, 0.1093], ["Si", 0.6667, 1.0, 0.1093], ["Si", 0.8333, 0.3333, 0.1093], ["Si", 0.0, 0.6667, 0.1093], ["Si", 0.0, 0.1667, 0.1093], ["C", 0.1667, 0.6667, 0.123], ["C", 0.3333, 0.0, 0.123], ["C", 0.1667, 0.1667, 0.123], ["C", 0.3333, 0.5, 0.123], ["C", 0.5, 0.8333, 0.123], ["C", 0.5, 0.3333, 0.123], ["C", 0.6667, 0.6667, 0.123], ["C", 0.8333, 0.0, 0.123], ["C", 0.6667, 0.1667, 0.123], ["C", 0.8333, 0.5, 0.123], ["C", 0.0, 0.8333, 0.123], ["C", 0.0, 0.3333, 0.123], ["Si", 0.1667, 0.6667, 0.164], ["Si", 0.3333, 0.0, 0.164], ["Si", 0.1667, 0.1667, 0.164], ["Si", 0.3333, 0.5, 0.164], ["Si", 0.5, 0.8333, 0.164], ["Si", 0.5, 0.3333, 0.164], ["Si", 0.6667, 0.6667, 0.164], ["Si", 0.8333, 0.0, 0.164], ["Si", 0.6667, 0.1667, 0.164], ["Si", 0.8333, 0.5, 0.164], ["Si", 0.0, 0.8333, 0.164], ["Si", 0.0, 0.3333, 0.164], ["C", 1.0, 0.5, 0.1776], ["C", 0.1667, 0.8333, 0.1776], ["C", 0.0, 0.0, 0.1776], ["C", 0.1667, 0.3333, 0.1776], ["C", 0.3333, 0.6667, 0.1776], ["C", 0.3333, 0.1667, 0.1776], ["C", 0.5, 0.5, 0.1776], ["C", 0.6667, 0.8333, 0.1776], ["C", 0.5, 1.0, 0.1776], ["C", 0.6667, 0.3333, 0.1776], ["C", 0.8333, 0.6667, 0.1776], ["C", 0.8333, 0.1667, 0.1776], ["Si", 1.0, 0.5, 0.2187], ["Si", 0.1667, 0.8333, 0.2187], ["Si", 0.0, 0.0, 0.2187], ["Si", 0.1667, 0.3333, 0.2187], ["Si", 0.3333, 0.6667, 0.2187], ["Si", 0.3333, 0.1667, 0.2187], ["Si", 0.5, 0.5, 0.2187], ["Si", 0.6667, 0.8333, 0.2187], ["Si", 0.5, 1.0, 0.2187], ["Si", 0.6667, 0.3333, 0.2187], ["Si", 0.8333, 0.6667, 0.2187], ["Si", 0.8333, 0.1667, 0.2187], ["C", 0.1667, 0.6667, 0.2324], ["C", 0.3333, 0.0, 0.2324], ["C", 0.1667, 0.1667, 0.2324], ["C", 0.3333, 0.5, 0.2324], ["C", 0.5, 0.8333, 0.2324], ["C", 0.5, 0.3333, 0.2324], ["C", 0.6667, 0.6667, 0.2324], ["C", 0.8333, 0.0, 0.2324], ["C", 0.6667, 0.1667, 0.2324], ["C", 0.8333, 0.5, 0.2324], ["C", 0.0, 0.8333, 0.2324], ["C", 0.0, 0.3333, 0.2324], ["H", 0.1667, 0.6667, 0.2556], ["H", 0.3333, 0.0, 0.2556], ["H", 0.1667, 0.1667, 0.2556], ["H", 0.3333, 0.5, 0.2556], ["H", 0.5, 0.8333, 0.2556], ["H", 0.5, 0.3333, 0.2556], ["H", 0.6667, 0.6667, 0.2556], ["H", 0.8333, 0.0, 0.2556], ["H", 0.6667, 0.1667, 0.2556], ["H", 0.8333, 0.5, 0.2556], ["H", 0.0, 0.8333, 0.2556], ["H", 0.0, 0.3333, 0.2556], ["Sc", 0.5608, 0.2103, 0.7652], ["O", 0.815, 0.6538, 0.63], ["O", 0.0029, 0.1407, 0.9154], ["O", 0.1717, 0.8467, 0.6324], ["O", 0.589, 0.6712, 0.8929], ["Sc", 0.6352, 0.6964, 0.7092], ["Sc", 0.8779, 0.2437, 0.7793], ["O", 0.1789, 0.8457, 0.9635], ["O", 0.5511, 0.3061, 0.8495], ["O", 0.7254, 0.1809, 0.7439], ["O", 0.8349, 0.3249, 0.9183], ["O", 0.9265, 0.584, 0.7436], ["Sc", 0.7932, 0.7184, 0.8758], ["O", 0.6479, 0.3794, 0.7388], ["O", 0.0347, 0.8973, 0.6771], ["Si", 0.0006, 0.9952, 0.9284], ["Sc", 0.0955, 0.3094, 0.7171], ["O", 0.8923, 0.0735, 0.7921], ["O", 0.0563, 0.4046, 0.8061], ["O", 0.783, 0.6633, 0.6852], ["O", 0.792, 0.6209, 0.7984], ["O", 0.3167, 0.0423, 0.6806], ["Si", 0.3151, 0.5035, 0.9522], ["Si", 0.1611, 0.3752, 0.8276], ["O", 0.501, 0.1505, 0.9135], ["Sc", 0.0081, 0.1693, 0.6559], ["O", 0.4569, 0.7557, 0.7038], ["O", 0.9057, 0.2341, 0.6872], ["O", 0.1523, 0.0187, 0.9142], ["O", 0.3398, 0.6749, 0.6345], ["O", 0.5355, 0.5858, 0.7478], ["Sc", 0.8349, 0.4953, 0.9399], ["Sc", 0.3755, 0.2108, 0.8219], ["Sc", 0.843, 0.3432, 0.6577], ["O", 0.9529, 0.5159, 0.6859], ["Sc", 0.2307, 0.1142, 0.7168], ["O", 0.902, 0.8725, 0.8472], ["Sc", 0.1264, 0.5788, 0.7722], ["O", 0.8685, 0.8428, 0.9156], ["O", 0.8466, 0.1803, 0.6305], ["Sc", 0.3835, 0.5356, 0.8828], ["O", 0.0665, 0.2408, 0.8509], ["Sc", 0.8271, 0.389, 0.7219], ["O", 0.7106, 0.5236, 0.911], ["O", 0.7326, 0.8907, 0.6827], ["Sc", 0.0132, 0.0542, 0.8234], ["O", 0.6632, 0.8199, 0.9634], ["O", 0.84, 0.5926, 0.8521], ["Sc", 0.6548, 0.4914, 0.6602], ["Sc", 0.2198, 0.9163, 0.7724], ["Sc", 0.9071, 0.9459, 0.7585], ["O", 0.494, 0.0096, 0.9641], ["Sc", 0.6564, 0.1622, 0.9395], ["O", 0.8143, 0.7526, 0.7365], ["Sc", 0.1701, 0.1734, 0.8814], ["O", 0.3864, 0.0768, 0.7369], ["O", 0.0447, 0.935, 0.7931], ["O", 0.676, 0.332, 0.9642], ["O", 0.3619, 0.1737, 0.6314], ["O", 0.1772, 0.3541, 0.9663], ["Sc", 0.457, 0.7326, 0.7493], ["O", 0.3076, 0.5666, 0.7736], ["Sc", 0.3778, 0.9149, 0.7118], ["Sc", 0.3702, 0.4181, 0.7706], ["Sc", 0.8387, 0.8239, 0.6547], ["O", 0.6686, 0.8261, 0.6299], ["Sc", 0.7176, 0.5634, 0.7591], ["O", 0.0048, 0.495, 0.6306], ["Si", 0.1784, 0.9023, 0.6654], ["O", 0.6717, 0.3307, 0.6294], ["O", 0.8348, 0.1695, 0.9641], ["O", 0.2044, 0.4748, 0.686], ["Sc", 0.5101, 0.1502, 0.6574], ["O", 0.9526, 0.0963, 0.7293], ["O", 0.9979, 0.4859, 0.9636], ["O", 0.5617, 0.0226, 0.6864], ["O", 0.162, 0.3272, 0.6307], ["O", 0.4692, 0.508, 0.9623], ["O", 0.1191, 0.7283, 0.7976], ["O", 0.3319, 0.1693, 0.9649], ["O", 0.2614, 0.49, 0.9194], ["Sc", 0.9667, 0.7484, 0.8197], ["O", 0.9855, 0.0033, 0.6301], ["Sc", 0.6792, 0.6882, 0.9356], ["O", 0.5092, 0.9947, 0.6308], ["Sc", 0.3273, 0.4142, 0.6633], ["O", 0.194, 0.7821, 0.6859], ["O", 0.9982, 0.9991, 0.9635], ["Sc", 0.552, 0.3326, 0.8914], ["O", 0.0086, 0.3886, 0.7466], ["O", 0.3696, 0.343, 0.8881], ["O", 0.4972, 0.4875, 0.6307], ["O", 0.3274, 0.6486, 0.9659], ["O", 0.3845, 0.0752, 0.7948], ["Sc", 0.9934, 0.3076, 0.9364], ["Sc", 0.7078, 0.4315, 0.8209], ["O", 0.204, 0.0877, 0.8478], ["Sc", 0.3146, 0.0187, 0.9397], ["O", 0.2811, 0.5123, 0.8463], ["Sc", 0.7485, 0.0468, 0.7144], ["O", 0.2434, 0.3037, 0.8083], ["O", 0.5246, 0.3738, 0.7913], ["O", 0.7361, 0.294, 0.7968], ["O", 0.6701, 0.3227, 0.6813], ["O", 0.5073, 0.5027, 0.6862], ["O", 0.295, 0.7899, 0.7494], ["O", 0.8118, 0.6468, 0.9642], ["Sc", 0.5413, 0.8538, 0.6608], ["O", 0.6692, 0.8864, 0.7449], ["Sc", 0.965, 0.7307, 0.7127], ["Sc", 0.1492, 0.596, 0.6647], ["O", 0.2489, 0.2811, 0.7403], ["O", 0.1766, 0.2178, 0.6835], ["O", 0.0985, 0.9241, 0.7364]]}, "definitions": "The barrier for holes is the channel's valence edge less the insulator's, and that for electrons is the insulator's conduction edge less the channel's. By our own rule, the glass's valence edge passes over one filled level for every 20 anions, which in oxides usually puts it 0.2 to 0.7 eV under the highest, and with nitrogen can put it further. Its conduction edge passes over up to as many empty levels that are spread over fewer than ten atoms.", "run_times": ["r²SCAN and HSE06 on the channel's crystal (8 atoms): 8 s on 16 vCPUs (Intel Xeon).", "melt, quench and vibrations of the glass with PET-MAD, 6 runs (107 atoms): 1,843 to 2,151 s each on 4 vCPUs (AMD EPYC).", "r²SCAN relaxation of the glass in the DFT code, 6 runs (107 atoms): 164 to 900 s each on 16 vCPUs (AMD EPYC, Intel Xeon).", "levels of the glass in the DFT code, once with HSE06 and twice with dielectric-dependent PBE0, 6 runs (107 atoms): 231 to 603 s each on 16 vCPUs (AMD EPYC, Intel Xeon).", "melt and quench of the insulator on the channel with PET-MAD, 10 runs (282 atoms): 779 to 1,860 s each on 16 vCPUs (AMD EPYC, Intel Xeon).", "r²SCAN relaxation of the stack in the DFT code, 10 runs (378 atoms): 153 to 546 s each on 16 vCPUs (AMD EPYC, Intel Xeon)."]}